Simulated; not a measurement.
{"formula": "GaAlSb2", "space_group": "P-4m2", "property": "point defect", "of": {"defect": "Sb on Al's site"}, "method": {"name": "r²SCAN+rVV10 supercell at one k-point, searched from several starting structures in PBEsol, corrected for its size, and set against HSE06's band edges, with the energies of the states that are stable or nearly so from a larger supercell of 96 atoms", "program": "VASP 6.6.1, with our DFT code for the band edges and the permittivity, and pydefect 0.10.1 for the correction", "known_error": "This sort of defect wasn't checked systematically, but donors' levels deeper than 0.1 eV were 0.4 eV from measured ones on average, and anion vacancies' 0.6 eV; formation energies were 0.5 eV off for Schottky and Frenkel pairs, nearly all in halides, and a like calculation of neutral oxygen vacancies was 0.8 eV off; those tests had no larger supercell."}, "notes": ["Charges from +2 to −4 were calculated, in a supercell of 48 atoms whose images lie 11.5 Å apart. There, at one mean-value k-point, away from Γ, VASP relaxed 24 defect structures with PBEsol, and then, with r²SCAN+rVV10, the best at each charge that the defect held. A relaxation stops, often at its first step in the second functional, once it is predicted to gain under 4 meV more in the first or 8 meV in the second, and that gain is counted. One that runs out of steps may have up to 50 meV left. The size correction (after Kumagai and Oba) uses a static permittivity of 13.6.", "Only the nearest neighbours are listed, so longer bonds may be left out.", "The remaining notes are on the crystal's structure and ground state.", "Without spin–orbit coupling, a narrow gap in r²SCAN+rVV10 of a compound of Sb, Te, Hg or Tl can be too wide as well as too narrow.", "With spin–orbit coupling a gap in r²SCAN+rVV10 is usually too narrow, so it needn't be nearer the real one than the gap without."], "caution": "Some of these results are doubtful; see the notes after them.", "structure": {"cell": {"a": 4.338, "c": 6.129}, "sites": [["Ga", "1a", 0, 0, 0], ["Al", "1c", 0.5, 0.5, 0.5], ["Sb", "2g", 0, 0.5, 0.2487]], "relaxed_in": "r²SCAN+rVV10", "starting_structure": "an ordered model of a disordered alloy, made by putting other elements into a structure from the Materials Project or the Crystallography Open Database and relaxing it with the learned potential PET-OMat"}, "values": {"host_band_gap_eV": 1.1, "stable_charges": [2, 1, 0], "further_charges_may_be_stable": true, "transition_levels": [{"charges": "+2/+1", "above_valence_band_eV": 0.38, "below_conduction_band_eV": 0.72}, {"charges": "+1/0", "above_valence_band_eV": 0.93, "below_conduction_band_eV": 0.16}], "formation_energy_with_fermi_level_at_valence_band_top_eV": {"+2": 0.47, "+1": 0.85, "0": 1.78, "-2": 4.39}, "formation_energy_with_fermi_level_in_mid_gap_eV": 1.4, "growth_for_these_energies": {"favours_the_defect": "most", "chemical_potentials_from_elements_at_0_K_eV": {"Sb": 0.0, "Al": -0.47}, "in_equilibrium_with": ["elemental Sb", "solid GaSb from the Materials Project"]}, "opposite_growth": {"chemical_potentials_from_elements_at_0_K_eV": {"Sb": -0.41, "Al": -0.06}, "in_equilibrium_with": ["elemental Ga", "solid AlSb from the Materials Project"], "adds_to_formation_energy_eV": 0.83}, "unpaired_electrons": {"+2": 0, "+1": 1, "0": 0}, "capture_of_a_carrier": {"charge_before": 2, "captures": "electron", "zero_phonon_line_eV": 0.72, "relaxation_energy_eV": 0.11, "mean_phonon_energy_meV": 22, "huang_rhys_factor": null, "classical_barrier_to_nonradiative_capture_eV": null, "emission_peak_if_radiative_eV": 0.61, "emission_width_at_300_K_eV": 0.18}}, "ground_state": {"method": "r²SCAN+rVV10", "program": "our DFT code", "energy_above_hull_meV_per_atom": 4, "magnetic_order": "none"}, "notes_on_the_results": {"notes": ["Aligned by the mean electrostatic potential, HSE06's valence-band top lies 0.17 eV below r²SCAN+rVV10's, and its conduction-band bottom 0.20 eV above r²SCAN+rVV10's, whose gap is 0.73 eV with the supercell's settings. These values leave out spin–orbit coupling, which narrows the ground state's gap by 0.21 eV. Unless it is said below, a deep level stays put while those edges move, so its depth changes by that edge's shift.", "With r²SCAN+rVV10, VASP also relaxed the states that are stable or nearly so in a larger supercell, of 96 atoms whose images lie 15.0 Å apart, and corrected them likewise. That changed their energies by −0.02 eV at +2, −0.04 eV at +1 and +0.03 eV at 0. The results include those changes, while the structures, the relaxation that follows a capture and the energy of any state that wasn't run there are the first cell's. Counting from the valence-band top, the first cell alone gave (+2/+1) at 0.40 eV; (+1/0) at 0.86 eV.", "Not every state passed its checks in the larger supercell: at a charge of −1, a carrier that was held in the first cell didn't stay localised there. So that cell gives no settled energy at a charge of −1. Any figure for that charge is only rough, and takes its change from the nearest states that passed, as +0.03 eV at −1.", "It isn't known whether the defect can turn negative.", "At a charge of +2, it has 4 Sb at 2.84 Å, where Al had 4 Sb at 2.66 Å. At a charge of +1, with one unpaired electron and 82% of the atoms' spin on five Sb, it has 4 Sb at 2.88 Å, where Al had 4 Sb at 2.66 Å. At a charge of 0, it has 3 Sb at 2.82 Å, 1 Al at 3.22 Å and 2 Ga at 3.34 Å, where Al had 4 Sb at 2.66 Å, and lies 1.6 Å off the site.", "At a charge of −2 it or the atoms near it can rearrange, but the best such structure that was found seems to miss being stable by 0.42 eV (which isn't settled) where it comes nearest: it has 1 Al at 2.81 Å and 3 Sb at 2.93 to 3.04 Å, where Al had 4 Sb at 2.66 Å, and lies 1.2 Å off the site, and one Sb atom has moved 1.1 Å away from the defect's site.", "These energies put the crystal 4 meV per atom above its competing phases of other formulas, which is within the functional's error, so it is taken as level with them, which narrows the chemical potentials' range or fixes them.", "At a charge of +2 the defect can capture an electron from the conduction-band bottom, which frees 0.72 eV. The atoms then move, by 2.1 amu^½ Å in mass-weighted distance, and give 0.11 eV to phonons, so the emission peaks at 0.61 eV. By the forces that set off that motion, the phonons' mean energy is 22 meV. That makes the band 0.11 eV wide at half its height in the cold, and 0.18 eV at 300 K. The classical barrier to capture and the Huang–Rhys factor are too sensitive to the small forces that were left on the initial structure to be given. Any error in HSE06's gap passes into these energies. Stiff modes rule the phonons' mean energy, so a Huang–Rhys factor made from it would be a lower bound. In our tests in GaN, this method's emission peaks were 0.15 to 0.9 eV too low.", "These further numbers aren't settled. At a charge of +1 the search for a trapped electron found one that is bound by 0.64 eV, but only 20% of it lies on its leading atom. The distortion that traps the electron costs 0.12 eV, so that its light would peak at 0.34 eV.", "These numbers aren't settled, and are only for information. With the Fermi level at the valence-band top, the formation energy came out at 3.06 eV at a charge of −1.", "With the Fermi level at the valence-band top, the formation energy is 6.33 eV at a charge of −3 and 8.15 eV at −4. By these runs those charges are never stable, and in a larger cell the defect may not keep them.", "Another form of this crystal is 1 meV per atom lower, so this one may be unstable to a distortion that this supercell can't hold."]}, "run_times": {"this_property": ["Our DFT code, r²SCAN single point, 2 runs (4 atoms): 5 s (72 k-points) and 13 s (360 k-points) on 4 vCPUs.", "Our DFT code, r²SCAN single point with band energies, 5 runs (4 atoms, 245 k-points): from 7 s (bands at 7 k-points) to 17 s (bands at 100 k-points) on 4 vCPUs, summing to 53 s.", "Our DFT code, HSE06 single point with band energies (4 atoms, 108 k-points, bands at 2 k-points): 31 s on 16 vCPUs (Intel Xeon).", "Our DFT code, r²SCAN DFPT Γ-point phonons, permittivity and Born charges with their ground state (4 atoms, 245 k-points, 1,568-point k-mesh for the density and further k-points of its own for the field's response): 66 s on 16 vCPUs (Intel Xeon).", "pydefect, finite-size charge corrections, 37 runs: 2 to 4 s each on 4 vCPUs, summing to 81 s.", "Its runs, timed or not, include those on the perfect crystal, and any on an element, but not those behind its hull of competing phases."]}}